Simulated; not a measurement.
{"formula": "Pr5Ni6In11", "space_group": "Cmmm", "property": "surface energy and work function", "of": {"face": "(0 1 0)", "terminations": ["Ni, with 2 Ni at 0.68 Å beneath it as cut", "PrIn5, with Ni at 1.34 Å beneath it as cut"]}, "method": {"name": "r²SCAN on a slab", "program": "our DFT code", "known_error": "In our r²SCAN tests, work functions were 0.2 eV too low on average and up to 0.7 (37 faces of 16 crystals), and five elements' mean surface energies within 21% of measurement; compounds' are untested."}, "notes": ["The slab has no spin, so any moment that Ni would take up at the face is left out.", "The surface stress is rough: in our test on one face of a metal, it went from 0.8 to 1.9 N/m with the mesh and the thickness.", "The cut breaks 17.0 Pr–In (3.23 to 3.60 Å), 9.3 In–In (3.15 to 3.17 Å), 9.3 Ni–In (2.58 to 2.71 Å), 6.2 Pr–Ni (3.23 Å) and 1.5 Ni–Ni (2.68 Å) bonds per nm², for the two new faces together.", "The slab's two sides differ, so its energy and stress are their means, and any pair of numbers is in the order of the terminations.", "The slab is bare and stoichiometric. A learned potential (PET-OMat) chose its cut and starting positions, from which r²SCAN relaxed it, with its middle held. A reconstruction may have been missed, and no other thickness was tried.", "The remaining notes are on the crystal's structure and ground state.", "Pr is calculated as trivalent, with its 4f electrons held in the core, so their moment and levels are left out. Its PAW file is pslibrary's, regenerated with an added f projector that was set by agreement with VASP."], "structure": {"cell": {"a": 14.638, "b": 14.64, "c": 4.417}, "sites": [["Pr", "2a", 0, 0, 0], ["Pr", "8q", 0.1378, 0.3273, 0.5], ["Ni", "4i", 0, 0.4084, 0], ["Ni", "8q", 0.083, 0.1384, 0.5], ["In", "2c", 0.5, 0, 0.5], ["In", "4g", 0.339, 0, 0], ["In", "4h", 0.1931, 0, 0.5], ["In", "4i", 0, 0.2259, 0], ["In", "8p", 0.1906, 0.1555, 0]], "relaxed_in": "r²SCAN", "starting_structure": "a calculated one from the Materials Project", "slab": {"atoms": 44, "thickness_A": 14.6, "surface_cell": {"a": 4.42, "b": 14.64, "gamma": 90.0}}}, "values": {"mean_surface_energy_J_per_m2": 1.15, "work_function_eV": [3.99, 3.78], "mean_tensile_surface_stress_averaged_over_directions_N_per_m": 1.5, "outer_atoms_move_out_from_slab_middle_A": [{"Ni": -0.32}, {"Pr": -0.25, "In": {"least": -0.01, "greatest": 0.12}}]}, "ground_state": {"method": "r²SCAN", "program": "our DFT code", "energy_above_hull_meV_per_atom": 0, "magnetic_order_without_4f_moments": "none"}, "notes_on_the_results": {"notes": ["Another cut of this face gives 1.14 J/m², as the mean of its two sides.", "Another cut of this face gives 1.16 J/m²."]}, "run_times": {"this_property": ["The learned potential PET-OMat, first guess at the structure, which DFT may not use (22 atoms): 9 s on 4 vCPUs (AMD EPYC).", "The learned potential PET-OMat, screening and relaxations of candidate slabs, 3 runs (at most 112 atoms): from 46 s (1 face) to 2.4 min (13 faces) on 16 vCPUs, summing to 4.5 min.", "Our DFT code, r²SCAN relaxation in a fixed cell, 6 runs (cell with vacuum): from 53 s to 3.4 min (both of those: 44 atoms, 27 k-points, 6 steps) on 16 vCPUs (Intel Xeon), summing to 9.4 min.", "Our DFT code, r²SCAN single point, 10 runs: from 47 s (22 atoms, 78 k-points, cell with vacuum) to 3.1 min (44 atoms, 52 k-points, cell with vacuum) on 16 vCPUs (Intel Xeon), summing to 18 min.", "Together these used 8.4 vCPU-hours.", "These runs were for 6 cuts of its faces together."]}}